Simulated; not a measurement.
{"formula": "AlAs", "space_group": "P6_3mc", "property": "point defect", "of": {"defect": "Al vacancy"}, "method": {"name": "r²SCAN supercell at one k-point, searched from several starting structures in PBEsol, corrected for its size, and set against HSE06's band edges", "program": "VASP 6.6.1, with our DFT code for the band edges and the permittivity, and pydefect 0.10.1 for the correction", "known_error": "This sort of defect wasn't checked systematically, but donors' levels deeper than 0.1 eV were 0.4 eV from measured ones on average, and anion vacancies' 0.6 eV, and localised holes were up to 0.8 eV too deep; formation energies were 0.5 eV off for Schottky and Frenkel pairs, nearly all in halides, and a like calculation of neutral oxygen vacancies was 0.8 eV off."}, "notes": ["Charges from +3 to −3 were calculated, in a supercell of 48 atoms whose images lie 10.4 Å apart. There, at one mean-value k-point, away from Γ, VASP relaxed 42 defect structures with PBEsol, and then, with r²SCAN, the best at each charge that the defect held. A relaxation stops, often at its first step in the second functional, once it is predicted to gain under 4 meV more in the first or 8 meV in the second, and that gain is counted. One that runs out of steps may have up to 50 meV left. The size correction (after Kumagai and Oba) uses a static permittivity of 10.0 to 10.7 by axis.", "At a charge of −1 or above, the vacancy's holes can bond the anions around it in many ways. So further starting structures brought those anions together, or moved one towards the empty site. The most promising new structures, if any, were also relaxed in r²SCAN, and count where it finds them clearly lower. A still lower one isn't ruled out.", "The remaining notes are on the crystal's structure and ground state.", "The gap in r²SCAN is typically 20 to 30% too narrow, by our tests."], "caution": "Some of these results are doubtful; see the notes after them.", "values": {"host_band_gap_eV": 2.39, "stable_charges": [3, 0, -1, -2, -3], "further_charges_may_be_stable": true, "transition_levels": [{"charges": "+3/0", "above_valence_band_eV": 0.45, "below_conduction_band_eV": 1.94}, {"charges": "0/-1", "above_valence_band_eV": 0.57, "below_conduction_band_eV": 1.82}, {"charges": "-1/-2", "above_valence_band_eV": null, "below_conduction_band_eV": null}, {"charges": "-2/-3", "above_valence_band_eV": 1.5, "below_conduction_band_eV": 0.89, "kind": "hole localised at the defect"}], "formation_energy_with_fermi_level_at_valence_band_top_eV": {"+3": 2.03, "+2": 2.57, "+1": 2.92, "0": 3.37, "-1": 3.94, "-2": 4.87, "-3": 6.37}, "formation_energy_with_fermi_level_in_mid_gap_eV": 2.47, "growth_for_these_energies": {"favours_the_defect": "most", "chemical_potentials_from_elements_at_0_K_eV": {"Al": -1.24}, "in_equilibrium_with": ["elemental As"]}, "opposite_growth": {"chemical_potentials_from_elements_at_0_K_eV": {"Al": 0.0}, "in_equilibrium_with": ["elemental Al"], "adds_to_formation_energy_eV": 1.24}, "unpaired_electrons": {"+3": 0, "0": 1, "-1": 2, "-2": 1, "-3": 0}, "capture_of_a_carrier": {"charge_before": -2, "captures": "electron", "zero_phonon_line_eV": 0.89, "relaxation_energy_eV": 0.24, "mean_phonon_energy_meV": 32, "huang_rhys_factor": 7.5, "classical_barrier_to_nonradiative_capture_eV": 0.45, "emission_peak_if_radiative_eV": 0.65, "emission_width_at_300_K_eV": 0.28}}, "structure": {"cell": {"a": 4.007, "c": 6.586}, "sites": [["Al", "2b", "1/3", "2/3", 0], ["As", "2b", "1/3", "2/3", 0.3744]], "relaxed_in": "r²SCAN", "starting_structure": "a calculated one from the Alexandria database"}, "ground_state": {"method": "r²SCAN", "program": "our DFT code", "energy_above_hull_meV_per_atom": 6, "magnetic_order": "none"}, "notes_on_the_results": {"notes": ["Aligned by the mean electrostatic potential, HSE06's valence-band top lies 0.22 eV below r²SCAN's, and its conduction-band bottom 0.05 eV above r²SCAN's, whose gap is 2.12 eV with the supercell's settings. Unless it is said below, a deep level stays put while those edges move, so its depth changes by that edge's shift.", "The level (+3/0) takes more than one electron at once, but there the charge +2 lies 0.09 eV higher and +1 lies 0.00 eV higher, so near that a negative U isn't shown. The level (−1/−2) isn't settled, since if the localised hole comes out too deep, it comes out too near the valence band. The crossing (−1/−3) doesn't depend on that, and lies 1.21 eV above the valence-band top. At the level (−2/−3) the hole is localised on a single As (one with 3 Al neighbours). Its energy is taken from the orbital that it empties, in the distorted cell with that orbital filled, since r²SCAN would spread it out, and moves with the valence-band top from r²SCAN to HSE06.", "At a charge of −3, its 4 nearest As (at first 2.46 Å away) move about 0.15 Å inwards. At a charge of −1, with two unpaired electrons and 64% of the atoms' spin on three As, its 4 nearest As (at first 2.46 Å away) move about 0.1 Å inwards. At a charge of 0, with one unpaired electron and 77% of the atoms' spin on four As, its 4 nearest As (at first 2.46 Å away) move about 0.05 Å inwards. At a charge of +3, one As atom nearby moves 2.3 Å, into the empty site, and then has 3 As at 2.49 Å. At a charge of −2 the defect has the localised hole. 56% of its orbital is on one As. The As's 3 bonds to Al, of 2.41 Å, lengthen by 0.04 Å. The As moves 0.23 Å relative to those neighbours.", "At a charge of +1 it or the atoms near it can rearrange, but the best such structure that was found misses being stable by 0.00 eV where it comes nearest: one As atom nearby moves 2.3 Å, into the empty site, and then has 3 As at 2.51 Å.", "At a charge of −2 the defect can capture an electron from the conduction-band bottom, which frees 0.89 eV. The atoms then move, by 2.5 amu^½ Å in mass-weighted distance, and give 0.24 eV to phonons, so the emission peaks at 0.65 eV. Of that relaxation, 0.04 eV is the correction for the cell's size, mostly for the ions' polarisation beyond it. The motion and its forces are only those within the cell. By the forces that set off that motion, the phonons' mean energy is 32 meV, and so the Huang–Rhys factor is 7.5. That makes the band 0.20 eV wide at half its height in the cold, and 0.28 eV at 300 K. The two states' parabolas cross 0.45 eV up, which is the classical barrier to capture without light. Any error in HSE06's gap passes into these energies. Stiff modes rule the phonons' mean energy, so the Huang–Rhys factor is a lower bound. In our tests in GaN, this method's emission peaks were 0.15 to 0.9 eV too low.", "These numbers aren't settled, and are only for information. Counted from the valence-band top, the runs put the level (−1/−2) at 0.92 eV.", "With the Fermi level less than 0.27 eV below the conduction-band bottom its energy is below zero, so it would form until it had pushed the Fermi level back.", "The size correction reaches 2.1 eV, so the energy at a charge of −3 is less sure. The charge −2 is stable by only 0.29 eV, which is within this method's error, so it may not be stable at all. Each charge's spin was chosen at a k-point that splits degenerate levels, and in PBEsol unless another came close there, so a higher one may be the true one. At a charge of +3 it has in effect become As on Al's site beside a vacancy of As. No barrier to that change was calculated, so a plain vacancy may persist, with other levels. Only the nearest neighbours are listed, so longer bonds may be left out.", "The remaining notes are on the crystal's structure and ground state.", "The crystal lies 6 meV per atom above another structure of this formula, a measured one (COD 1540257) in space group F-43m."]}, "run_times": {"this_property": ["Our DFT code, r²SCAN single point (4 atoms, 144 k-points): 5 s on 4 vCPUs (Intel Xeon).", "Our DFT code, HSE06 single point with band energies (4 atoms, 144 k-points, bands at 1 k-point): 11 s on 16 vCPUs (Intel Xeon).", "Our DFT code, r²SCAN single point with band energies (4 atoms, 245 k-points, bands at 4 k-points): 6 s on 4 vCPUs (Intel Xeon).", "Our DFT code, r²SCAN DFPT Γ-point phonons, permittivity and Born charges with their ground state (4 atoms, 196 k-points, 600-point k-mesh for the density and further k-points of its own for the field's response): 38 s on 4 vCPUs (AMD EPYC).", "pydefect, finite-size charge corrections, 50 runs: 2 to 4 s each on 4 vCPUs, summing to 1.7 min.", "Its runs, timed or not, include those on the perfect crystal, and any on an element, but not those behind its hull of competing phases."]}}